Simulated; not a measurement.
{"formula": "IrCu2", "space_group": "P-3m1", "property": "plasma frequency and Fermi velocity", "method": {"name": "r²SCAN", "program": "The DFT code and BoltzTraP2 26.3.1", "known_error": "In our tests on 28 metals, its plasma frequencies missed the measured ones by 13% in the median and were mostly too high, most of all in the magnets Fe and FeSn, at 1.7 and 2.6 times the measured."}, "notes": ["BoltzTraP2 interpolated the bands from 1429 irreducible k-points. The sums over the Fermi surface are at 300 K, without spin–orbit coupling. The plasma frequency is Drude's, unscreened. All electrons are taken to have one mean free path λ, which isn't calculated. Correlations that make electrons heavier are left out."], "structure": {"cell": {"a": 2.639, "c": 6.292}, "sites": [["Ir", "1a", 0, 0, 0], ["Cu", "2d", "1/3", "2/3", 0.342]], "relaxed_in": "r²SCAN", "starting_structure": "a calculated one from the Alexandria database"}, "values": {"plasma_frequency_eV": 6.72, "rms_fermi_velocity_1e5_m_per_s": 5.82, "resistivity_times_mean_free_path_1e-16_ohm_m2": 7.84, "lowest_plasma_frequency_eV": 6.11, "highest_plasma_frequency_eV": 7.01, "resistivity_times_mean_free_path_along_best_axis_1e-16_ohm_m2": 7.35, "resistivity_times_mean_free_path_along_worst_axis_1e-16_ohm_m2": 9.01}, "ground_state": {"method": "r²SCAN", "program": "dft", "energy_above_hull_meV_per_atom": 56, "magnetic_order": "none"}, "notes_on_the_results": {"notes": ["The plasma frequency is 7.01 eV in the ab plane and 6.11 along c, with a root mean square of 6.72. On their own k-mesh, these sums have 0.65 states per eV and atom at the Fermi level.", "The resistivity times λ is 7.35 × 10⁻¹⁶ Ω m² in the ab plane and 9.01 along c, with a harmonic mean of 7.84.", "The remaining notes are on the crystal's structure and ground state.", "Spin–orbit coupling takes the ground state's density of states at the Fermi level from 0.65 to 0.79 per eV per atom."]}, "run_times": {"this_property": ["r²SCAN single point with band energies, 5 runs (3 atoms, 1,125 k-points): from 8 s (bands at 202 k-points) to 18 s (bands at 1,429 k-points) on 4 vCPUs (Intel Xeon), summing to 60 s.", "BoltzTraP2, band interpolation and Boltzmann transport, 3 runs (3 atoms, 5 bands): from 8 s (568 irreducible k-points) to 13 s (1,429 irreducible k-points) on 4 vCPUs (AMD EPYC), summing to 30 s.", "Together these used 6.0 vCPU-minutes."]}}